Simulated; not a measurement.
{"formula": "Ge", "crystal": "Ge", "space_group": "Fd-3m", "property": "how much a point defect lowers the lattice thermal conductivity", "of": {"defect": "Fe between the atoms", "charge": 0, "unpaired_electrons": 2, "masses_amu": {"Fe": 55.8}, "1e20_per_cm3_as_percent_of_the_atoms": 0.23}, "series": ["Defects between the atoms in Ge, at a charge of 0, as scatterers of heat", "Fe between the atoms in Ge, at each charge, as a scatterer of heat", "Fe between the atoms in different crystals, at a charge of 0, as a scatterer of heat"], "method": {"programs": "VASP 6.6.1 for the forces, phono3py 4.13 for three-phonon scattering and the Boltzmann equation, FourPhonon 1.3 for four-phonon scattering, and our own scripts for the sum over the three lowest branches, isotope scattering (by Tamura's formula), relaxations, force constants and T-matrix", "steps": ["The defect's spin and starting structure were taken from a separate search of ours in VASP, among several structures. By that search's energies in r²SCAN, set against HSE06's band edges, this is its stable charge for Fermi levels from 0.46 to 0.76 eV above the valence-band top, in a gap of 0.76 eV.", "It was relaxed in r²SCAN in supercells of 64 and 216 sites, and from r²SCAN's structure in HSE06 and in PBEsol in 64, each at that method's own lattice constants, with its spin held. Since one k-point can distort a defect in the small supercell, r²SCAN relaxed it there with 4 symmetric ones, and the force that one alone then leaves was taken out of the other two methods' relaxations. Its distances and stretching constants are given for the large supercell in r²SCAN, and for the small one in the other two. ", "In each of those, force constants were calculated for the guest and its first neighbours, and for any far-moved or spin-bearing atoms and their neighbours, by moves of ±0.02 Å, with symmetry used for equivalent atoms. HSE06 and PBEsol take the change from the small supercell to the large one from r²SCAN. Further out, to about 11 Å, the change in the force constants comes from the defect's strain and the pure crystal's third-order constants.", "Each phonon's rate of scattering is the T-matrix's, which holds to all orders for one defect in an endless crystal (after Mingo and others, 2010). It's averaged over the defect's orientations, multiplied by the concentration, and added to the phonon's other rates. A rate that is given for a frequency is a weighted mean over the phonons within about 12% of it, each scaled to it as the fourth power (or within about 20% and as the square, for the pure crystal's). So near a sharp resonance it can be far from the rate at that very frequency. Mass and bonds interfere, so their separate parts don't add up to the whole. A resonance here is a frequency at which one scattering channel's phase shift rises through an odd multiple of π/2, where that channel scatters as strongly as it can. It may be sharp or very broad, and is counted only if the shift goes on by at least 0.1π before it falls back. The shifts are found with the crystal's spectrum smoothed over about 0.2% of its highest frequency, so a resonance that needs a sharper feature of that spectrum, such as a flat band's edge, isn't counted. In 200 tests on coarser grids of frequencies and wavevectors, 96% gave the same result within 3%. In the others the lowest resonance moved by up to 60%, or was found on only one grid.", "The pure crystal was relaxed in each method, at 0 K and with no thermal expansion. HSE06's was relaxed in r²SCAN with the hybrid's change in the forces and stress added, as found in a supercell of 64 atoms.", "Its harmonic force constants come from moving each atom by ±0.02 Å, in r²SCAN in a supercell of 216 atoms. HSE06's and PBEsol's are those, plus the method's own difference from r²SCAN in 64 atoms. Each supercell has one k-point, away from Γ, and a cutoff of 420 eV. The host's Ge has its d shell in the PAW core.", "Its third- and fourth-order constants were fitted to the forces in small, randomly shaken supercells, in r²SCAN and in PBEsol. HSE06 has no fit of its own. It takes r²SCAN's, with the third order multiplied by 1.01, the ratio of the two methods' cubic forces in one shaken supercell.", "The conductivity is the lattice's alone, with three-phonon, four-phonon and natural isotope scattering, and is a mean over directions unless one is named. Relaxation times were summed over a mesh of 29,791 wavevectors, except in the three lowest branches, which our own script summed over 6,000 distinct ones that crowd towards Γ. There the three- and four-phonon rates are interpolated, with the three-phonon ones near Γ calculated on meshes two and four times as fine. For longer waves than were calculated, both are taken to fall as the square of the frequency. What the full solution of the Boltzmann equation adds to the relaxation times' result was taken from a mesh of 9,261 wavevectors, and the tunnelling between branches was added."], "known_error": "This method missed our pass mark against measurements at 300 K. For 11 impurities that give few free carriers, r²SCAN's added thermal resistivity is typically off by a factor of 1.6, either way, where the mark was 1.5. The worst three are off by 2.5 to 3, and the conductivity itself typically by 22%. Of 21 pairs of their samples that differ clearly, 15 are in the right order. A twelfth impurity gave no result. No interstitial is in that check. The change in the force constants is cut off beyond the nearest atoms, in every method alike. Against r²SCAN's own forces for a frozen sound wave, on ten dopants, that put the bonds' part of the scattering off by about 10% in the middle of the acoustic band, and by a typical factor of 1.5 (2.7 at worst) at the lowest frequencies tested, either way. Against published calculations of 12 defects, r²SCAN's added resistivity is within 40% for nine. For three shallow dopants it's about two to four times smaller than theirs, which we haven't explained."}, "results": {"r²SCAN": {"mean_conductivity_at_300_K_W_per_m_K": {"pure": 57.9, "1e17 per cm³": 57.9, "1e18 per cm³": 57.5, "1e19 per cm³": 54.4, "1e20 per cm³": 40.0, "1e21 per cm³": 18.9}, "defects_per_cm3_that_lower_it_by": {"a tenth": 1.8e+19, "half": 3.2e+20}, "with_1e20_defects_per_cm3": {"fall_at_300_K_percent": 31, "added_thermal_resistivity_at_300_K_m_K_per_kW": 7.7, "conductivity_at_300_K_with_part_of_the_scattering_W_per_m_K": {"the change of the bonds alone, as if the guest had no mass": 44.4}, "other_conductivities_W_per_m_K": {"at 200 K": {"pure": 90.7, "with_defects": 57.2}, "at 400 K": {"pure": 42.4, "with_defects": 31.1}, "at 600 K": {"pure": 27.0, "with_defects": 21.5}, "with boundaries that limit free paths to 20 nm, at 300 K": {"pure": 8.64, "with_defects": 7.02}, "with boundaries that limit free paths to 100 nm, at 300 K": {"pure": 19.9, "with_defects": 13.7}, "with boundaries that limit free paths to 1000 nm, at 300 K": {"pure": 37.5, "with_defects": 23.8}}, "below_which_half_of_the_heat_is_carried_by_relaxation_times_at_300_K": {"frequency_THz": {"pure": 1.7}, "free_path_nm": {"pure": 270}}, "mean_scattering_rates_of_phonons_at_300_K_per_ns": {"0.5 THz": {"by_the_defects": 0.023, "by_their_bonds_alone": 0.016, "in_the_pure_crystal": 0.72}, "1 THz": {"by_the_defects": 0.47, "by_their_bonds_alone": 0.28, "in_the_pure_crystal": 3.2}, "1.5 THz": {"by_the_defects": 4.5, "by_their_bonds_alone": 2.5, "in_the_pure_crystal": 8.7}, "2 THz": {"by_the_defects": 48, "by_their_bonds_alone": 32, "in_the_pure_crystal": 21}, "3 THz": {"by_the_defects": 41, "by_their_bonds_alone": 25, "in_the_pure_crystal": 58}, "4 THz": {"by_the_defects": 41, "by_their_bonds_alone": 17, "in_the_pure_crystal": 55}}}, "lowest_resonance": {"frequency_THz": 3.7}, "the_guest's_neighbours": [{"to": "4 Ge", "distance_Å": 2.49, "stretching_constant_eV_per_Å2": 2.5}, {"to": "6 Ge", "distance_Å": 2.87, "stretching_constant_eV_per_Å2": 0.9}], "principal_stiffnesses_against_moving_that_atom_alone_eV_per_Å2": {"Fe": [3.1, 3.1, 3.1]}}, "HSE06": {"mean_conductivity_at_300_K_W_per_m_K": {"pure": 63.6, "1e17 per cm³": 63.5, "1e18 per cm³": 62.6, "1e19 per cm³": 56.5, "1e20 per cm³": 36.2, "1e21 per cm³": 13.9}, "defects_per_cm3_that_lower_it_by": {"a tenth": 8.6e+18, "half": 1.5e+20}, "with_1e20_defects_per_cm3": {"fall_at_300_K_percent": 43, "added_thermal_resistivity_at_300_K_m_K_per_kW": 12, "conductivity_at_300_K_with_part_of_the_scattering_W_per_m_K": {"the change of the bonds alone, as if the guest had no mass": 39.0}, "other_conductivities_W_per_m_K": {"at 200 K": {"pure": 99.6, "with_defects": 49.5}, "at 400 K": {"pure": 46.5, "with_defects": 28.9}, "at 600 K": {"pure": 29.7, "with_defects": 20.7}, "with boundaries that limit free paths to 20 nm, at 300 K": {"pure": 8.86, "with_defects": 6.85}, "with boundaries that limit free paths to 100 nm, at 300 K": {"pure": 20.7, "with_defects": 12.9}, "with boundaries that limit free paths to 1000 nm, at 300 K": {"pure": 39.8, "with_defects": 20.9}}, "below_which_half_of_the_heat_is_carried_by_relaxation_times_at_300_K": {"frequency_THz": {"pure": 1.7}, "free_path_nm": {"pure": 320}}, "mean_scattering_rates_of_phonons_at_300_K_per_ns": {"0.5 THz": {"by_the_defects": 0.054, "by_their_bonds_alone": 0.045, "in_the_pure_crystal": 0.64}, "1 THz": {"by_the_defects": 1.5, "by_their_bonds_alone": 1.1, "in_the_pure_crystal": 2.8}, "1.5 THz": {"by_the_defects": 79, "by_their_bonds_alone": 34, "in_the_pure_crystal": 8.0}, "2 THz": {"by_the_defects": 55, "by_their_bonds_alone": 40, "in_the_pure_crystal": 18}, "3 THz": {"by_the_defects": 50, "by_their_bonds_alone": 33, "in_the_pure_crystal": 58}, "4 THz": {"by_the_defects": 35, "by_their_bonds_alone": 30, "in_the_pure_crystal": 53}}}, "lowest_resonance": {"frequency_THz": 1.5}, "the_guest's_neighbours": [{"to": "2 Ge", "distance_Å": 2.5, "stretching_constant_eV_per_Å2": 3.3}, {"to": "1 Ge", "distance_Å": 2.55, "stretching_constant_eV_per_Å2": 3.6}, {"to": "1 Ge", "distance_Å": 2.61, "stretching_constant_eV_per_Å2": 2.0}, {"to": "2 Ge", "distance_Å": 2.76, "stretching_constant_eV_per_Å2": 1.1}, {"to": "1 Ge", "distance_Å": 2.86, "stretching_constant_eV_per_Å2": 1.0}, {"to": "1 Ge", "distance_Å": 2.89, "stretching_constant_eV_per_Å2": 1.2}, {"to": "2 Ge", "distance_Å": 2.96, "stretching_constant_eV_per_Å2": 1.0}], "principal_stiffnesses_against_moving_that_atom_alone_eV_per_Å2": {"Fe": [2.7, 3.5, 6.3]}}, "PBEsol": {"no_result": "Relaxed in PBEsol, in the small supercell, its highest filled level lies only 0.05 eV below the lowest empty one of that spin. Its vibrations would then mix those levels, which force constants don't describe."}}, "agreement": "At 300 K, 1e20 of these defects per cm³ lower the mean conductivity by 31% in r²SCAN and 43% in HSE06. So the methods roughly agree on the added resistivity, whose largest value is 1.54 times the smallest. The lowest resonance is at 3.7 THz in r²SCAN and 1.5 THz in HSE06.", "structure": {"host": {"cell_in_Å": {"r²SCAN": {"a": 5.68}, "HSE06": {"a": 5.675}, "PBEsol": {"a": 5.701}}, "sites_in_r²SCAN": [["Ge", "8a", 0.125, 0.125, 0.125]], "origin_choice": 2, "starting_structure": "a measured one from the Crystallography Open Database"}, "the_guest's_place_in_r²SCAN_as_fractions_of_the_cell": [0.875, 0.375, 0.875], "nearby_atoms_in_r²SCAN_in_Å_from_the_guest_with_x_along_a_and_y_in_the_plane_of_a_and_b": [["Fe", 0.0, 0.0, 0.0], ["Ge", -1.43, 1.43, 1.43], ["Ge", 1.44, -1.44, 1.43], ["Ge", 1.44, 1.43, -1.44], ["Ge", -1.43, -1.44, -1.44], ["Ge", 2.87, 0.0, 0.0], ["Ge", 0.0, 0.0, 2.87], ["Ge", 0.0, -2.87, 0.0], ["Ge", 0.0, 2.87, 0.0], ["Ge", 0.0, 0.0, -2.87], ["Ge", -2.87, 0.0, 0.0]]}, "notes": {"on all the methods": ["These values are for this defect alone, spread at random, with no clusters or precipitates. The higher concentrations may be far more than the crystal can dissolve.", "Scattering by the defect's spin, or by its hopping between equivalent distortions, is left out.", "Spin–orbit coupling is left out.", "In r²SCAN, the added resistivity at 1e20 per cm³ changes by 1.9% without the finest mesh of wavevectors, by relaxation times.", "In the small supercell, one k-point leaves a force of up to 0.16 eV/Å in r²SCAN on the structure that was relaxed with several. So the defect feels its periodic images strongly there, and the other methods' differences from r²SCAN are less sure.", "The pure crystal's band gap closes, or nearly so, at Γ in PBEsol. The supercells' k-points avoid Γ, and have a gap.", "The pure crystal's own force constants and scattering rates were calculated once beforehand, in 178 core-hours, which the runs below leave out."], "on r²SCAN": ["Its highest filled level lies only 0.28 eV below the lowest empty one of that spin. The force constants are sensitive to that gap, and phonons may also scatter by exciting the electrons, which is left out.", "Left free, it lost some of the symmetry of r²SCAN's structure in the small supercell, but gained only 3 meV by that. The single k-point lacks that symmetry too and is the likely cause, so it was relaxed again with the symmetry held, and that is the structure used."], "on HSE06": ["Its own relaxation ended with its electrons in a state that a run from fresh orbitals didn't find. Relaxed again from fresh orbitals, it ended 0.078 eV lower, and that is the structure used."]}, "run_times": ["r²SCAN relaxation in VASP, 6 runs (65 to 217 atoms): 213 to 2,325 s each on 32 vCPUs (AMD EPYC, Intel Xeon).", "r²SCAN relaxation in VASP, 3 runs (65 atoms): 180 to 270 s each on 16 vCPUs (AMD EPYC).", "r²SCAN force constants in VASP (65 atoms): 1,961 s on 16 vCPUs (AMD EPYC).", "the change in the force constants, and the supercell's stability, 3 runs: 1 to 2 s each on 4 vCPUs (AMD EPYC, Intel Xeon).", "r²SCAN force constants in VASP, 3 runs (217 atoms): 3,487 to 4,480 s each on 32 vCPUs (AMD EPYC, Intel Xeon).", "the T-matrix, and the Boltzmann equation in phono3py, 2 runs: 284 to 293 s each on 16 vCPUs (Intel Xeon).", "the scattering's phase shifts, for any resonances, 2 runs: 64 to 73 s each on 16 vCPUs (AMD EPYC).", "HSE06 relaxation in VASP, 6 runs (65 atoms): 2,844 to 8,645 s each on 16 vCPUs (AMD EPYC, Intel Xeon).", "HSE06 single point, with the orbitals' phases, in VASP, 2 runs (65 atoms): 2,972 to 7,508 s each on 16 vCPUs (AMD EPYC, Intel Xeon).", "HSE06 force constants in VASP, 11 runs (65 atoms): 8,069 to 16,391 s each on 16 vCPUs (AMD EPYC, Intel Xeon).", "PBEsol relaxation in VASP, 3 runs (65 atoms): 156 to 802 s each on 16 vCPUs (Intel Xeon)."]}